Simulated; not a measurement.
{"material": "Si₀.₀₃₁₂₅Ge₀.₉₆₈₇₅/Si on Si(001)", "family": "junctions of silicon, germanium and tin", "design": {"substrate": "Si", "face": "001", "first": "Si0.03125Ge0.96875", "second": "Si"}, "junction": "Si₀.₀₃₁₂₅Ge₀.₉₆₈₇₅/Si on Si(001)", "substrate": "Si", "face": "001", "method": "VASP. Each layer is strained to the substrate's lattice and relaxed in r²SCAN+rVV10. Its band edges are HSE06's, plus the shift that spin–orbit coupling gives the valence edge in r²SCAN. A superlattice of the two, relaxed in r²SCAN, lines them up. An alloy's conduction edge is the centre of its lowest unfolded valley. Its valence edge comes from the centre of its cell's three top levels, split again by the standard three-band formula, with its parents' calculated splitting under this strain and the cell's own strength of spin–orbit coupling.", "check_against_measurements": {"summary": "Against 19 measured junctions on (001), the barrier for holes missed by 0.10 eV on average, which passed narrowly. Most were measured by only one laboratory each, 17 have pure silicon as one side, and only three differ in tin, by up to 10%. The four barriers for electrons all join silicon to alloys with at most 35% germanium, so those in germanium-rich or tin alloys are unchecked, as are junctions of germanium with its tin alloys, the (110) face and the gaps.", "properties": {"barrier for holes": {"bar": "met", "least_change_taken_as_resolved": "0.2 eV"}, "barrier for electrons": {"bar": "missed, with only four measured junctions against the six needed, though those were 0.05 eV off on average", "least_change_taken_as_resolved": "0.2 eV"}}}, "limits": "The atoms are at rest and the interfaces abrupt. Each layer is taken as coherent and uniform, whether or not it could be grown so. This method's gaps are mostly too small, by up to about 0.3 eV in cubic III–V compounds, 0.5 in cubic II–VI ones and 0.9 in ZnO, so it can close a narrow gap that is really open. Against the centre of the top levels in cells of 256 atoms, in r²SCAN without spin–orbit coupling, an alloy's valence edge was mostly within 0.04 eV, but up to 0.12 too low in alloys of very unlike anions, whose highest, partly localised level lay up to 0.18 above it. The small cell also mixes the valleys, so the conduction edge can lie 0.3 eV above the cell's lowest level, and is then uncertain by about 0.1.", "definition": "A barrier is the step in energy that a carrier meets in passing from the first layer into the second, as the mean of the superlattice's two interfaces. For electrons it is the second layer's conduction edge less the first's, and for holes the first layer's valence edge less the second's.", "barriers_eV": {"HSE06": {"electrons": -0.375, "holes": 0.938}, "HSE06 with spin–orbit coupling": {"electrons": -0.375, "holes": 1.016}}, "alignment_as_calculated": "of type II, with electrons in the second layer and holes in the first, whose edges lie 0.11 eV apart (within the method's error of touching)", "first_layer": {"material": "Si0.03125Ge0.96875", "cell": "one special quasirandom structure of 32 atoms", "unstrained_a_by_Vegards_law_A": 5.643, "mean_strain_in_plane_percent": -3.74, "strain_along_growth_axis_percent": 2.74, "mean_tensile_stress_in_plane_GPa": -6.2, "mean_bond_lengths_A": {"Ge–Ge": 2.409, "Si–Ge": 2.37}, "band_gap_eV": {"HSE06": 0.576, "HSE06 with spin–orbit coupling": 0.483}, "HSE06_valleys_above_conduction_edge_eV": {"Δ": [0.0, 0.0, 0.64], "L": [0.15, 0.15, 0.15, 0.15], "X": [0.2, 0.2, 0.77], "Γ": [0.69]}, "splitting_of_top_two_valence_bands_from_its_parents_under_this_strain_eV": 0.153, "small_cells_own_highest_level_above_the_valence_edge_eV": 0.008, "structure_before_relaxing": {"cell_A": [[7.682, 0.0, 0.0], [0.0, 7.682, 0.0], [0.0, 0.0, 11.698]], "symbols": ["Si", "Ge", "Ge", "Ge", "Ge", "Ge", "Ge", "Ge", "Ge", "Ge", "Ge", "Ge", "Ge", "Ge", "Ge", "Ge", "Ge", "Ge", "Ge", "Ge", "Ge", "Ge", "Ge", "Ge", "Ge", "Ge", "Ge", "Ge", "Ge", "Ge", "Ge", "Ge"], "positions_A": [[0.0, 0.0, 0.731], [1.92, 0.0, 2.193], [1.92, 1.92, 3.656], [0.0, 1.92, 5.118], [0.0, 0.0, 6.58], [1.92, 0.0, 8.042], [1.92, 1.92, 9.504], [0.0, 1.92, 10.967], [0.0, 3.841, 0.731], [1.92, 3.841, 2.193], [1.92, 5.762, 3.656], [0.0, 5.762, 5.118], [0.0, 3.841, 6.58], [1.92, 3.841, 8.042], [1.92, 5.762, 9.504], [0.0, 5.762, 10.967], [3.841, 0.0, 0.731], [5.762, 0.0, 2.193], [5.762, 1.92, 3.656], [3.841, 1.92, 5.118], [3.841, 0.0, 6.58], [5.762, 0.0, 8.042], [5.762, 1.92, 9.504], [3.841, 1.92, 10.967], [3.841, 3.841, 0.731], [5.762, 3.841, 2.193], [5.762, 5.762, 3.656], [3.841, 5.762, 5.118], [3.841, 3.841, 6.58], [5.762, 3.841, 8.042], [5.762, 5.762, 9.504], [3.841, 5.762, 10.967]]}, "structure_after_relaxing": {"cell_A": [[7.682, 0.0, 0.0], [0.0, 7.682, 0.0], [0.0, 0.0, 11.596]], "symbols": ["Si", "Ge", "Ge", "Ge", "Ge", "Ge", "Ge", "Ge", "Ge", "Ge", "Ge", "Ge", "Ge", "Ge", "Ge", "Ge", "Ge", "Ge", "Ge", "Ge", "Ge", "Ge", "Ge", "Ge", "Ge", "Ge", "Ge", "Ge", "Ge", "Ge", "Ge", "Ge"], "positions_A": [[-0.0, 0.0, 0.725], [1.894, -0.0, 2.15], [1.917, 1.915, 3.617], [0.0, 1.92, 5.072], [-0.0, -0.0, 6.522], [1.92, -0.0, 7.973], [1.915, 1.917, 9.428], [0.0, 1.894, 10.895], [0.0, 3.841, 0.725], [1.92, 3.841, 2.175], [1.917, 5.767, 3.617], [0.0, 5.762, 5.072], [-0.0, 3.841, 6.521], [1.916, 3.841, 7.978], [1.915, 5.765, 9.428], [0.0, 5.788, 10.895], [3.841, -0.0, 0.724], [5.788, -0.0, 2.15], [5.765, 1.915, 3.617], [3.841, 1.916, 5.067], [3.841, 0.0, 6.524], [5.762, -0.0, 7.973], [5.767, 1.917, 9.428], [3.841, 1.921, 10.87], [3.841, 3.841, 0.725], [5.762, 3.841, 2.175], [5.765, 5.767, 3.617], [3.841, 5.766, 5.067], [3.841, 3.841, 6.523], [5.766, 3.841, 7.978], [5.767, 5.765, 9.428], [3.841, 5.761, 10.87]]}}, "second_layer": {"material": "Si", "cell": "four atoms", "unstrained_a_by_Vegards_law_A": 5.432, "mean_strain_in_plane_percent": 0.0, "strain_along_growth_axis_percent": 0.0, "mean_tensile_stress_in_plane_GPa": 0.0, "mean_bond_lengths_A": {"Si–Si": 2.352}, "band_gap_eV": {"HSE06": 1.138, "HSE06 with spin–orbit coupling": 1.123}, "HSE06_valleys_above_conduction_edge_eV": {"Δ": [-0.0, -0.0, 0.0], "X": [0.15, 0.15, 0.15], "L": [1.1, 1.1, 1.1, 1.1], "Γ": [2.18]}, "r2SCAN_splitting_of_top_two_valence_bands_eV": 0.0, "structure_before_relaxing": {"cell_A": [[3.841, 0.0, 0.0], [0.0, 3.841, 0.0], [0.0, 0.0, 5.432]], "symbols": ["Si", "Si", "Si", "Si"], "positions_A": [[0.0, 0.0, 0.679], [1.92, 0.0, 2.037], [1.92, 1.92, 3.395], [0.0, 1.92, 4.753]]}, "structure_after_relaxing": {"cell_A": [[3.841, 0.0, 0.0], [0.0, 3.841, 0.0], [0.0, 0.0, 5.432]], "symbols": ["Si", "Si", "Si", "Si"], "positions_A": [[0.0, 0.0, 0.679], [1.92, 0.0, 2.037], [1.92, 1.92, 3.395], [0.0, 1.92, 4.753]]}}, "superlattice_before_relaxing": {"cell_A": [[7.682, 0.0, 0.0], [0.0, 7.682, 0.0], [0.0, 0.0, 33.689]], "symbols": ["Si", "Ge", "Ge", "Ge", "Ge", "Ge", "Ge", "Ge", "Ge", "Ge", "Ge", "Ge", "Ge", "Ge", "Ge", "Ge", "Ge", "Ge", "Ge", "Ge", "Ge", "Ge", "Ge", "Ge", "Ge", "Ge", "Ge", "Ge", "Ge", "Ge", "Ge", "Ge", "Si", "Ge", "Ge", "Ge", "Ge", "Ge", "Ge", "Ge", "Ge", "Ge", "Ge", "Ge", "Ge", "Ge", "Ge", "Ge", "Si", "Si", "Si", "Si", "Si", "Si", "Si", "Si", "Si", "Si", "Si", "Si", "Si", "Si", "Si", "Si", "Si", "Si", "Si", "Si", "Si", "Si", "Si", "Si", "Si", "Si", "Si", "Si", "Si", "Si", "Si", "Si", "Si", "Si", "Si", "Si", "Si", "Si", "Si", "Si", "Si", "Si", "Si", "Si", "Si", "Si", "Si", "Si"], "positions_A": [[7.682, 0.0, 0.725], [1.894, 0.0, 2.15], [1.917, 1.915, 3.617], [0.0, 1.92, 5.072], [0.0, 0.0, 6.522], [1.92, 0.0, 7.973], [1.915, 1.917, 9.428], [0.0, 1.894, 10.895], [0.0, 3.841, 0.725], [1.92, 3.841, 2.175], [1.917, 5.767, 3.617], [0.0, 5.762, 5.072], [0.0, 3.841, 6.521], [1.916, 3.841, 7.978], [1.915, 5.765, 9.428], [0.0, 5.788, 10.895], [3.841, 0.0, 0.724], [5.788, 0.0, 2.15], [5.765, 1.915, 3.617], [3.841, 1.916, 5.067], [3.841, 0.0, 6.524], [5.762, 0.0, 7.973], [5.767, 1.917, 9.428], [3.841, 1.921, 10.87], [3.841, 3.841, 0.725], [5.762, 3.841, 2.175], [5.765, 5.767, 3.617], [3.841, 5.766, 5.067], [3.841, 3.841, 6.523], [5.766, 3.841, 7.978], [5.767, 5.765, 9.428], [3.841, 5.761, 10.87], [7.682, 0.0, 12.32], [1.894, 0.0, 13.746], [1.917, 1.915, 15.213], [0.0, 1.92, 16.667], [0.0, 3.841, 12.321], [1.92, 3.841, 13.771], [1.917, 5.767, 15.213], [0.0, 5.762, 16.667], [3.841, 0.0, 12.32], [5.788, 0.0, 13.746], [5.765, 1.915, 15.213], [3.841, 1.916, 16.663], [3.841, 3.841, 12.32], [5.762, 3.841, 13.771], [5.765, 5.767, 15.213], [3.841, 5.766, 16.663], [0.0, 0.0, 18.072], [1.92, 0.0, 19.43], [1.92, 1.92, 20.788], [0.0, 1.92, 22.146], [0.0, 0.0, 23.504], [1.92, 0.0, 24.862], [1.92, 1.92, 26.22], [0.0, 1.92, 27.578], [0.0, 0.0, 28.936], [1.92, 0.0, 30.294], [1.92, 1.92, 31.652], [0.0, 1.92, 33.01], [0.0, 3.841, 18.072], [1.92, 3.841, 19.43], [1.92, 5.762, 20.788], [0.0, 5.762, 22.146], [0.0, 3.841, 23.504], [1.92, 3.841, 24.862], [1.92, 5.762, 26.22], [0.0, 5.762, 27.578], [0.0, 3.841, 28.936], [1.92, 3.841, 30.294], [1.92, 5.762, 31.652], [0.0, 5.762, 33.01], [3.841, 0.0, 18.072], [5.762, 0.0, 19.43], [5.762, 1.92, 20.788], [3.841, 1.92, 22.146], [3.841, 0.0, 23.504], [5.762, 0.0, 24.862], [5.762, 1.92, 26.22], [3.841, 1.92, 27.578], [3.841, 0.0, 28.936], [5.762, 0.0, 30.294], [5.762, 1.92, 31.652], [3.841, 1.92, 33.01], [3.841, 3.841, 18.072], [5.762, 3.841, 19.43], [5.762, 5.762, 20.788], [3.841, 5.762, 22.146], [3.841, 3.841, 23.504], [5.762, 3.841, 24.862], [5.762, 5.762, 26.22], [3.841, 5.762, 27.578], [3.841, 3.841, 28.936], [5.762, 3.841, 30.294], [5.762, 5.762, 31.652], [3.841, 5.762, 33.01]]}, "superlattice_after_relaxing": {"cell_A": [[7.682, 0.0, 0.0], [0.0, 7.682, 0.0], [0.0, 0.0, 33.689]], "symbols": ["Si", "Ge", "Ge", "Ge", "Ge", "Ge", "Ge", "Ge", "Ge", "Ge", "Ge", "Ge", "Ge", "Ge", "Ge", "Ge", "Ge", "Ge", "Ge", "Ge", "Ge", "Ge", "Ge", "Ge", "Ge", "Ge", "Ge", "Ge", "Ge", "Ge", "Ge", "Ge", "Si", "Ge", "Ge", "Ge", "Ge", "Ge", "Ge", "Ge", "Ge", "Ge", "Ge", "Ge", "Ge", "Ge", "Ge", "Ge", "Si", "Si", "Si", "Si", "Si", "Si", "Si", "Si", "Si", "Si", "Si", "Si", "Si", "Si", "Si", "Si", "Si", "Si", "Si", "Si", "Si", "Si", "Si", "Si", "Si", "Si", "Si", "Si", "Si", "Si", "Si", "Si", "Si", "Si", "Si", "Si", "Si", "Si", "Si", "Si", "Si", "Si", "Si", "Si", "Si", "Si", "Si", "Si"], "positions_A": [[7.682, 0.0, 0.703], [1.893, 0.0, 2.134], [1.917, 1.915, 3.604], [0.0, 1.92, 5.062], [0.0, 0.0, 6.516], [1.92, 0.0, 7.97], [1.915, 1.917, 9.428], [-0.0, 1.893, 10.898], [0.0, 3.841, 0.703], [1.921, 3.841, 2.16], [1.917, 5.767, 3.604], [0.0, 5.762, 5.062], [-0.0, 3.841, 6.515], [1.916, 3.841, 7.975], [1.915, 5.765, 9.428], [0.0, 5.789, 10.898], [3.841, 0.0, 0.702], [5.789, 0.0, 2.134], [5.765, 1.915, 3.604], [3.841, 1.917, 5.057], [3.841, 0.0, 6.517], [5.762, 0.0, 7.97], [5.767, 1.917, 9.428], [3.841, 1.921, 10.873], [3.841, 3.841, 0.7], [5.761, 3.841, 2.16], [5.765, 5.767, 3.604], [3.841, 5.765, 5.057], [3.841, 3.841, 6.516], [5.766, 3.841, 7.975], [5.767, 5.765, 9.428], [3.841, 5.761, 10.873], [7.682, 0.0, 12.325], [1.892, -0.0, 13.754], [1.916, 1.914, 15.224], [0.0, 1.92, 16.689], [0.0, 3.841, 12.327], [1.92, 3.841, 13.78], [1.916, 5.767, 15.224], [-0.0, 5.762, 16.689], [3.841, -0.0, 12.326], [5.79, -0.0, 13.754], [5.766, 1.914, 15.224], [3.841, 1.914, 16.68], [3.841, 3.841, 12.327], [5.762, 3.841, 13.78], [5.766, 5.767, 15.224], [3.841, 5.768, 16.68], [-0.0, -0.0, 18.089], [1.921, -0.0, 19.437], [1.921, 1.921, 20.792], [-0.0, 1.921, 22.149], [-0.0, -0.0, 23.506], [1.921, -0.0, 24.864], [1.921, 1.921, 26.221], [-0.0, 1.921, 27.578], [-0.0, 0.0, 28.933], [1.92, 0.0, 30.29], [1.916, 1.916, 31.652], [0.0, 1.896, 33.014], [-0.0, 3.841, 18.087], [1.923, 3.841, 19.433], [1.921, 5.761, 20.792], [-0.0, 5.761, 22.149], [-0.0, 3.841, 23.507], [1.921, 3.841, 24.864], [1.921, 5.761, 26.221], [-0.0, 5.761, 27.578], [-0.0, 3.841, 28.936], [1.917, 3.841, 30.297], [1.916, 5.766, 31.652], [0.0, 5.786, 33.014], [3.841, -0.0, 18.088], [5.761, -0.0, 19.437], [5.761, 1.921, 20.792], [3.841, 1.921, 22.15], [3.841, -0.0, 23.507], [5.761, -0.0, 24.864], [5.761, 1.921, 26.221], [3.841, 1.922, 27.58], [3.841, 0.0, 28.935], [5.762, 0.0, 30.29], [5.766, 1.916, 31.652], [3.841, 1.919, 32.992], [3.841, 3.841, 18.076], [5.759, 3.841, 19.433], [5.761, 5.761, 20.792], [3.841, 5.761, 22.15], [3.841, 3.841, 23.507], [5.761, 3.841, 24.864], [5.761, 5.761, 26.221], [3.841, 5.76, 27.58], [3.841, 3.841, 28.942], [5.765, 3.841, 30.297], [5.766, 5.766, 31.652], [3.841, 5.763, 32.992]]}, "run_times": ["r²SCAN+rVV10 relaxation of a strained layer in VASP, 2 runs (4 to 32 atoms): 43 to 2,670 s each on 16 vCPUs (AMD EPYC).", "r²SCAN and HSE06 levels of a strained layer in VASP, 2 runs (4 to 32 atoms): 32 to 4,366 s each on 16 vCPUs (AMD EPYC, Intel Xeon).", "r²SCAN levels of a strained layer, without and with spin–orbit coupling, in VASP, 2 runs (4 to 32 atoms): 29 to 696 s each on 16 vCPUs (AMD EPYC, Intel Xeon).", "r²SCAN relaxation of the superlattice in VASP (96 atoms): 887 s on 60 vCPUs (AMD EPYC)."]}